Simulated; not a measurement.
{"formula": "Cu3(AsO4)2", "space_group": "P-1", "property": "electric field gradients and quadrupole couplings", "method": {"name": "r²SCAN", "program": "dft", "known_error": "In our tests on 74 crystals, none a known magnet or with a U, 83 quadrupole couplings lay typically 10% from the measured ones, but small ones can be far off, and in four salts with nearly degenerate d orbitals Fe's Mössbauer splittings were mostly 1.6 to 3 times too large."}, "notes": ["The gradients are for atoms at rest. Vzz is the tensor's principal value of largest size. A coupling is the size of eQVzz/h, for the isotope's tabulated quadrupole moment Q (Stone, IAEA, INDC(NDS)-0833, 2021). A site's number counts its element's sites in the structure's order.", "The gradients are those of the magnetic state, whose order, uneven filling of the orbitals or slight distortion can give a site a gradient or an asymmetry that the structure's symmetry forbids. Where it makes a site's atoms differ, the largest is given. An NQR line leaves out the hyperfine field of that order, which would split it.", "The remaining notes are on the crystal's structure and ground state.", "r²SCAN can choose the wrong magnetic order, or give one to a crystal that really has none."], "caution": "Some of these results are doubtful; see the notes after them.", "values": {"sites": {"Cu1": {"Vzz_1e21_V_per_m2": -8.48, "asymmetry": 0.05, "Vzz_axis": "at 85° to its shortest bond (to O)", "isotope": "63Cu", "quadrupole_coupling_size_MHz": 45.1, "highest_NQR_line_MHz": 22.6}, "Cu2": {"Vzz_1e21_V_per_m2": -13.7, "asymmetry": 0.46, "Vzz_axis": "at 69° to its shortest bond (to O)", "isotope": "63Cu", "quadrupole_coupling_size_MHz": 73.0, "highest_NQR_line_MHz": 37.8}, "As": {"Vzz_1e21_V_per_m2": -7.02, "asymmetry": 0.64, "isotope": "75As", "quadrupole_coupling_size_MHz": 52.8, "highest_NQR_line_MHz": 28.2}, "O1": {"Vzz_1e21_V_per_m2": 13.2, "asymmetry": 0.55, "isotope": "17O", "quadrupole_coupling_size_MHz": 8.2, "highest_NQR_line_MHz": 2.34}, "O2": {"Vzz_1e21_V_per_m2": -12.5, "asymmetry": 0.94, "isotope": "17O", "quadrupole_coupling_size_MHz": 7.75, "highest_NQR_line_MHz": 2.07}, "O3": {"Vzz_1e21_V_per_m2": 13.3, "asymmetry": 0.56, "isotope": "17O", "quadrupole_coupling_size_MHz": 8.25, "highest_NQR_line_MHz": 2.35}, "O4": {"Vzz_1e21_V_per_m2": 11.7, "asymmetry": 0.73, "isotope": "17O", "quadrupole_coupling_size_MHz": 7.26, "highest_NQR_line_MHz": 2.01}}}, "structure": {"cell": {"a": 5.039, "b": 5.499, "c": 6.345, "alpha": 71.34, "beta": 86.72, "gamma": 68.28}, "sites": [["Cu", "1a", 0, 0, 0], ["Cu", "2i", 0.2623, 0.1998, 0.3286], ["As", "2i", 0.3616, 0.346, 0.7824], ["O", "2i", 0.1424, 0.6636, 0.6394], ["O", "2i", 0.2159, 0.2126, 0.0234], ["O", "2i", 0.315, 0.6551, 0.1609], ["O", "2i", 0.3791, 0.1234, 0.6376]], "relaxed_in": "r²SCAN", "starting_structure": "a calculated one from the Materials Project"}, "ground_state": {"method": "r²SCAN", "program": "dft", "energy_above_hull_meV_per_atom": 0, "magnetic_order": "antiferromagnetic"}, "notes_on_the_results": {"notes": ["By Löwdin's projections, Cu1's d orbitals hold 9.27 electrons, and dxy + dx²−y² − (dxz + dyz)/2 − dz² is −0.60, with z along the axis of Vzz; Cu2's d orbitals hold 9.26 electrons, and dxy + dx²−y² − (dxz + dyz)/2 − dz² is −0.63, with z along the axis of Vzz. These counts move charge from anions to cations, so they compare only between sites with like neighbours, and to about 0.03 electron. A positive imbalance makes Vzz more positive, but uneven p orbitals, which aren't counted, often outweigh it.", "Where the asymmetry is near 1, Vzz's sign and axis say little.", "The remaining notes are on the crystal's structure and ground state.", "Without a U, the gap in r²SCAN of a compound with moments on an open d shell can be several times too narrow."]}, "run_times": {"this_property": ["r²SCAN single point with electric field gradients (26 atoms, 140 k-points, spin-polarised): 77 s on 16 vCPUs (Intel Xeon).", "r²SCAN single point (26 atoms, 140 k-points, spin-polarised): 42 s on 16 vCPUs (AMD EPYC).", "Together these used 32 vCPU-minutes."]}}